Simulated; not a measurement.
{"formula": "SrCaNi", "space_group": "P2_1/m", "property": "relaxed structure and formation energy", "method": {"name": "r²SCAN+rVV10", "program": "dft", "known_error": "On layered crystals in our tests, it missed measured formation enthalpies by 0.08 eV per atom and volumes by 1.9% on average. Its competing phases and elements may have used one too. Put on one zero, their energies agreed within 0.13 meV per atom in nine of ten, but about one magnetic run in fifty ended in another state."}, "notes": ["A learned potential took the relaxation's first steps, and DFT finished it. No distortion of lower symmetry was looked for, except any that an order of spins or orbitals brings, so the crystal may be unstable against one.", "The hull is built from a list of measured and predicted phases of these elements, in the same method. Most of those were relaxed by a learned potential and then loosely by DFT, which in a few left the potential's cell as it was.", "In our tests the cohesive energies of 22 transition metals missed by 0.4 eV per atom on average, and a compound carries its elements' errors in proportion.", "The states at the Fermi level are averaged over about 0.1 eV.", "Our list of phases has no other structure of this formula, so none was compared."], "caution": "Some of these results are doubtful; see the notes after them.", "structure": {"cell": {"a": 5.901, "b": 4.094, "c": 8.075, "beta": 100.32}, "sites": [["Sr", "2e", 0.205, 0.25, 0.325], ["Ca", "2e", 0.3275, 0.25, 0.851], ["Ni", "2e", 0.9034, 0.25, 0.975]], "relaxed_in": "r²SCAN+rVV10", "before_relaxation": {"source": "a calculated one from the Alexandria database", "space_group": "P2_1/m", "cell": {"a": 5.881, "b": 4.144, "c": 8.083, "beta": 100.34}, "sites": [["Sr", "2e", 0.206, 0.25, 0.3246], ["Ca", "2e", 0.3281, 0.25, 0.8524], ["Ni", "2e", 0.8932, 0.25, 0.9717]]}}, "values": {"formation_energy_eV_per_atom": -0.016, "energy_above_hull_meV_per_atom": 44, "cohesive_energy_eV_per_atom": 3.04, "band_gap_eV": 0.0, "states_at_fermi_level_per_eV_per_atom": 0.7, "unenhanced_sommerfeld_coefficient_mJ_per_K2_per_mol_of_atoms": 1.65, "density_g_per_cm3": 3.23, "volume_Å3_per_atom": 31.98, "magnetic_order": "antiferromagnetic", "kind_of_order_is_decided_in_this_method": true, "net_moment_μB_per_formula_unit": 0.0, "dimensions_of_bonding": 2, "is_polar": false, "nearest_neighbours_Å": {"Ni–Ni": 2.34, "Ca–Ni": 2.86, "Sr–Ni": 3.06}, "neighbours": {"Sr": "3 Ni (1 at 3.06 and 2 at 3.15 Å) and 4 Ca (2 at 3.81 and 2 at 3.90 Å)", "Ca": "4 Ni (1 at 2.86, 2 at 2.95 and 1 at 3.37 Å), 2 Ca at 3.52 Å and 4 Sr (2 at 3.81 and 2 at 3.90 Å)", "Ni": "2 Ni at 2.34 Å (122° apart), 4 Ca (1 at 2.86, 2 at 2.95 and 1 at 3.37 Å) and 3 Sr (1 at 3.06 and 2 at 3.15 Å)"}, "lowest_mixture_of_other_formulas": [{"formula": "Ca3Ni2", "space_group": "C2/m", "share_of_atoms": 0.417, "formation_energy_eV_per_atom": -0.078, "structure_is_from": "our own calculations"}, {"formula": "Sr", "share_of_atoms": 0.333}, {"formula": "CaNi2", "space_group": "Fd-3m", "share_of_atoms": 0.25, "formation_energy_eV_per_atom": -0.113, "structure_is_from": "the Materials Project"}], "energy_above_that_mixture_meV_per_atom": 44}, "notes_on_the_results": {"notes": ["The strongest bonds, judged by their lengths, form layers, and the shortest contact between those is Sr–Ca at 4.18 Å.", "The formation energy is relative to fcc Sr (ferromagnetic in r²SCAN+rVV10, unlike the real metal; the moments lower it by about 8 meV per atom), fcc Ca and ferromagnetic fcc Ni.", "The relaxed crystal is itself among the listed phases, one from Alexandria.", "Only some starts reach its moments, and DFT often gives such a metal moments that the real one lacks, so this one's may not be real.", "The Sr–Ca contact of 4.18 Å isn't counted as a bond, but is at most 5% longer than the mean of the bonds in the metals Sr and Ca, so the crystal's bonding may well be three-dimensional after all."]}, "run_times": {"relaxation_and_ground_state": ["The learned potential PET-OMat, first guess at the structure, which DFT may not use (6 atoms): 10 s on 4 vCPUs (Intel Xeon).", "r²SCAN+rVV10 single point, 6 runs (6 atoms): from 11 s (48 k-points, spin-polarised) to 14 s (192 k-points, light settings) on 4 vCPUs (AMD EPYC), summing to 72 s.", "r²SCAN+rVV10 single point, 14 runs (spin-polarised, light settings): from 8 s (6 atoms, 180 k-points) to 33 s (12 atoms, 100 k-points) on 16 vCPUs (AMD EPYC), summing to 4.0 min.", "r²SCAN+rVV10 relaxation, 7 runs: from 22 s (6 atoms, 480 k-points, 5 steps) to 1.7 min (6 atoms, 480 k-points, spin-polarised, 6 steps) on 16 vCPUs (AMD EPYC), summing to 7.5 min.", "r²SCAN+rVV10 single point with band energies (12 atoms, 240 k-points, bands at 180 k-points, spin-polarised): 74 s on 16 vCPUs (AMD EPYC).", "Together these used 3.5 vCPU-hours."]}}